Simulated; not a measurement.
{"formula": "CaF2", "space_group": "P4_2/mnm", "property": "orbital make-up of the electronic states", "method": {"name": "r²SCAN, with Löwdin's projections of the states", "program": "our DFT code", "known_error": "In our tests on 61 crystals, our DFT code and VASP agreed within 0.05 eV on a centre and 1 point on a share nine times in ten, but another choice of orbitals often changes a share by 10 to 60% of itself, and typically moves a centre by 0.1 eV, or by 0.3 for an early metal's d and 0.7 for a metal's p."}, "notes": ["Our DFT code projects the states on free atoms' orbitals, made orthogonal by Löwdin's method, and our own script averages over energy, so counts and shares are approximate.", "A shell's centre is the mean energy of the middle 80% of its filled states, over all its element's atoms, and its marks are the means around their 10% and 90% points. Its count includes its share of the bonds, so a formally empty shell has one too.", "What a shell has below the lowest energy that is counted, as in the 2s bands of N, O and F, is left out, so its count can be short.", "Energies are from the valence-band top, and states are counted down to −12 eV. A shell may have gaps between its marks, so its centre is a mean and needn't be a level. Weight in a distant band can pull a mark far out, and the centre too.", "The shares of the highest filled and the lowest empty state are means over any states that are degenerate with them. Those within 0.3 eV can differ, since a flatter band nearby can outweigh that state.", "The empty d shell of Ca is projected on for the shares, and not for the counts.", "The d shell of Ca is wide enough to take in part of the neighbours' states, so its weight in the filled states can be too high.", "The remaining notes are on the crystal's structure and ground state.", "The gap of a halide in r²SCAN is typically 25 to 35% too narrow, by our tests."], "caution": "Some of these results are doubtful; see the notes after them.", "structure": {"cell": {"a": 5.165, "c": 3.561}, "sites": [["Ca", "2a", 0, 0, 0], ["F", "4f", 0.3075, 0.3075, 0]], "relaxed_in": "r²SCAN", "starting_structure": "a calculated one from the Open Quantum Materials Database"}, "values": {"filled_shells": {"F 2p": {"electrons_per_atom": 5.8, "centre_eV": -0.86, "lower_mark_eV": -1.5, "upper_mark_eV": -0.3}}, "shares_within_0.3_eV_of_the_valence_band_top_percent": {"F 2p": 99, "Ca 3d": 1, "the rest": 1}, "shares_within_0.3_eV_of_the_conduction_band_bottom_percent": {"Ca 3d": 7, "F 2p": 1, "the rest": 92}, "shares_of_the_highest_filled_state_percent": {"F 2p": 100}, "shares_of_the_lowest_empty_state_percent": {"Ca 3d": 6, "the rest": 94}}, "ground_state": {"method": "r²SCAN", "program": "our DFT code", "energy_above_hull_meV_per_atom": 83, "magnetic_order": "none"}, "notes_on_the_results": {"notes": ["The rest of the states lies in shells that aren't named, such as most elements' outer s, or in no orbital, as between the atoms. At the conduction-band bottom it is so large that the named shells are a poor description. Most metals' empty p shells aren't projected on, so their neighbours' counts and shares take in part of that weight.", "The remaining notes are on the crystal's structure and ground state.", "The crystal's relaxation began in space group Pnnm with 6 atoms in the primitive cell, and ended within 0.03 Å of the higher symmetry of space group P4_2/mnm.", "The crystal lies 83 meV per atom above another structure of this formula, a measured one (COD 2300449) in space group Fm-3m."]}, "run_times": {"this_property": ["Our DFT code, r²SCAN single point with density of states, 2 runs (6 atoms, 175 k-points, 1,936-point k-mesh for the density of states): 16 to 17 s each on 4 vCPUs (AMD EPYC).", "Of these, the runs added for the analysis of the shells (methods run: r²SCAN) used 64 vCPU-seconds.", "Of these, the runs added for the analysis of the band edges (methods run: r²SCAN) used 68 vCPU-seconds.", "A calculation may also rest on runs that weren't added for it."]}}